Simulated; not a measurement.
{"formula": "Co4RuAl5", "space_group": "P4/mmm", "property": "plasma frequency and Fermi velocity", "method": {"name": "r²SCAN", "program": "The DFT code and BoltzTraP2 26.3.1", "known_error": "In our tests on 28 metals, its plasma frequencies missed the measured ones by 13% in the median and were mostly too high, most of all in the magnets Fe and FeSn, at 1.7 and 2.6 times the measured."}, "notes": ["BoltzTraP2 interpolated the bands from 2700 irreducible k-points. The sums over the Fermi surface are at 300 K, without spin–orbit coupling, averaged over magnetic domains. The plasma frequency is Drude's, unscreened. All electrons are taken to have one mean free path λ, which isn't calculated. Correlations that make electrons heavier are left out.", "These are the figures of the magnetic order that is given, and can change much with that order.", "The remaining notes are on the crystal's structure and ground state.", "r²SCAN puts the magnetic metals Cr, Fe and Co too low in energy beside many of their compounds, so one that has been made can seem unstable, most of all where that element is among its competing phases.", "r²SCAN can give a metal moments that are too large, or that the real one lacks, and can choose the wrong order."], "caution": "The crystal's structure or ground state is in some doubt; see the notes after the results.", "values": {"plasma_frequency_eV": 3.74, "rms_fermi_velocity_1e5_m_per_s": 5.17, "resistivity_times_mean_free_path_1e-16_ohm_m2": 19.5, "lowest_plasma_frequency_eV": 3.28, "highest_plasma_frequency_eV": 3.95, "resistivity_times_mean_free_path_along_best_axis_1e-16_ohm_m2": 17.1, "resistivity_times_mean_free_path_along_worst_axis_1e-16_ohm_m2": 27.2}, "structure": {"cell": {"a": 2.882, "c": 14.232}, "sites": [["Co", "2g", 0, 0, 0.2067], ["Co", "2g", 0, 0, 0.4021], ["Ru", "1a", 0, 0, 0], ["Al", "1d", 0.5, 0.5, 0.5], ["Al", "2h", 0.5, 0.5, 0.1059], ["Al", "2h", 0.5, 0.5, 0.3032]], "relaxed_in": "r²SCAN", "starting_structure": "a calculated one from the Alexandria database"}, "ground_state": {"method": "r²SCAN", "program": "dft", "energy_above_hull_meV_per_atom": 14, "magnetic_order": "antiferromagnetic"}, "notes_on_the_results": {"notes": ["The plasma frequency is 3.95 eV in the ab plane and 3.28 along c, with a root mean square of 3.74. On their own k-mesh, these sums have 0.24 states per eV and atom at the Fermi level.", "The resistivity times λ is 17.1 × 10⁻¹⁶ Ω m² in the ab plane and 27.2 along c, with a harmonic mean of 19.5.", "The remaining notes are on the crystal's structure and ground state.", "In its magnetic order, a distortion strains the crystal by up to 1.0%, which is averaged out in the structure that is given."]}, "run_times": {"this_property": ["r²SCAN single point with band energies, 18 runs (20 atoms, 392 k-points, spin-polarised): from 44 s (bands at 72 k-points) to 99 s (bands at 386 k-points) on 16 vCPUs (AMD EPYC), summing to 21 min.", "BoltzTraP2, band interpolation and Boltzmann transport, 5 runs (20 atoms): from 10 s (20 bands, 72 irreducible k-points) to 87 s (22 bands, 2,700 irreducible k-points) on 4 vCPUs (AMD EPYC), summing to 2.4 min.", "Together these used 5.8 vCPU-hours."]}}